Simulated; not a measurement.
{"formula": "C13H8ClNO4", "space_group": "Cc", "property": "band gap", "method": {"name": "HSE06, without phonons or spin–orbit coupling, but for the values that name the coupling", "program": "dft", "known_error": ""}, "values": {"band_gap_eV": 3.3, "gap_type": "direct", "valence_top_at": "Γ", "conduction_bottom_at": "Γ", "least_direct_gap_eV": 3.3, "band_gap_with_spin_orbit_eV": 3.3}, "structure": {"cell": {"a": 8.295, "b": 11.116, "c": 13.498, "beta": 109.01}, "sites": [["C", "4a", 0, 0.0562, 0], ["C", "4a", 0.0025, 0.1095, 0.8267], ["C", "4a", 0.1596, 0.1076, 0.0412], ["C", "4a", 0.1623, 0.1613, 0.8706], ["C", "4a", 0.1782, 0.2423, 0.5119], ["C", "4a", 0.222, 0.1822, 0.4347], ["C", "4a", 0.2431, 0.1621, 0.9784], ["C", "4a", 0.2843, 0.2457, 0.6151], ["C", "4a", 0.378, 0.1228, 0.4618], ["C", "4a", 0.4027, 0.2327, 0.0221], ["C", "4a", 0.4235, 0.4426, 0.3922], ["C", "4a", 0.4383, 0.184, 0.6416], ["C", "4a", 0.4855, 0.1228, 0.5653], ["H", "4a", 0.1061, 0.4246, 0.0866], ["H", "4a", 0.1355, 0.1805, 0.3549], ["H", "4a", 0.2243, 0.2027, 0.8201], ["H", "4a", 0.2463, 0.2961, 0.6726], ["H", "4a", 0.4134, 0.0758, 0.4016], ["H", "4a", 0.4416, 0.4877, 0.5509], ["H", "4a", 0.4421, 0.3903, 0.2425], ["H", "4a", 0.5219, 0.1834, 0.7222], ["O", "4a", 0.0229, 0.3052, 0.4817], ["O", "4a", 0.1576, 0.0687, 0.2085], ["O", "4a", 0.4, 0.1088, 0.1876], ["O", "4a", 0.4179, 0.3177, 0.0798], ["N", "4a", 0.245, 0.095, 0.1539], ["Cl", "4a", 0.2268, 0.489, 0.8384]], "relaxed_in": "r²SCAN+rVV10", "starting_structure": "a measured one from the Crystallography Open Database"}, "ground_state": {"method": "r²SCAN+rVV10", "program": "dft", "energy_above_hull_meV_per_atom": 400, "band_gap_eV": 2.47, "magnetic_order": "none"}, "notes_on_the_results": {"notes": ["Spin–orbit coupling doesn't change the gap in r²SCAN on this structure, and so is taken not to change HSE06's.", "The remaining notes are on the crystal's structure and ground state.", "Its volume ends 7% smaller and its cell's b ends 6% shorter than in the measured structure from which it began. The calculation leaves out thermal and zero-point expansion."]}, "run_times": {"this_property": ["HSE06 single point with band energies (54 atoms, 18 k-points, bands at 4 k-points): 45 s on 32 vCPUs (Intel Xeon).", "r²SCAN single point, 2 runs (54 atoms): 10 s (18 k-points) and 15 s (75 k-points) on 16 vCPUs (AMD EPYC).", "r²SCAN single point with band energies, 2 runs (54 atoms, 18 k-points): 6 s (bands at 5 k-points) and 20 s (bands at 55 k-points) on 16 vCPUs (AMD EPYC).", "r²SCAN+SOC single point with band energies (54 atoms, 18 k-points, with a search for the band edges over many further k-points): 1.9 min on 16 vCPUs (AMD EPYC).", "Together these used 68 vCPU-minutes.", "Of these, the runs added for a study of the band edges with spin–orbit coupling (methods run: r²SCAN, r²SCAN+SOC) used 44 vCPU-minutes.", "A calculation may also rest on runs that weren't added for it."]}}